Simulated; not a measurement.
{"step": "CH3N(CH2)CH2CH2N* → CH2N(CH2)CH2CH2N* + H*", "face": "Ni₂Al₃(10-11)", "about": "Part of a network of reactions for the thermal atomic layer deposition of Ni2Al3 on itself. The slab was cut from the crystal at rev-vdW-DF2's lattice (a = 4.023, c = 4.895 Å), and is 8.5 Å thick, with its lowest 56% of atoms held and Al outermost. In rev-vdW-DF2 it had the lowest surface energy of 27 endings of 9 low-index faces that aren't polar, each in its smallest cell, at chemical potentials midway between those of the film's equilibria with its two neighbouring solids. In rev-vdW-DF2's tests of this slab with Cl, CO and an adatom, a finer k-mesh than the energies' moved an energy of adsorption by up to 0.01 eV (0.9%), a wider cell (where the site was the same) by 0.01 eV (0.9%), and more held layers by 0.04 eV (2.9%), where the percentages are of those energies' mean size.", "method": "Plane-wave PAW DFT in our DFT code. rev-vdW-DF2 made the structures and vibrations, from starts that learned potentials proposed, and r²SCAN+rVV10, optB88-vdW and RPBE are single points on those structures. optB88-vdW is close kin to rev-vdW-DF2, so their agreement shows little, and RPBE has no dispersion, so it binds large fragments too weakly. A star marks what is adsorbed. Each fragment is alone in its cell on a clean face, where a film that grows is crowded and rough. Energies are electronic, with no zero-point energy unless they say so. The slab is Al60Ni30, with its lowest 50 atoms held, in a cell of 1.21 nm² by 25 Å, with a dipole correction. Its k-mesh is 2×2 shifted for structures and 3×3 for energies, which are extrapolated from a Gaussian smearing of 0.2 eV. Each energy had a search for lower electronic states. rev-vdW-DF2's also tested for a magnet, and the other methods have spin only where it found one. Wavenumbers are with the slab held still, so by the reduced mass the stretch of a bond to one of its atoms is too low, by up to about half where that atom is much the lighter. Reactants and products are each at their lowest found, and apart, from runs that aren't among those timed here. Atoms count as bonded within 1.22 times the sum of their covalent radii plus 0.1 Å, and hollows of different stacking aren't told apart.", "search": "The learned potential PET-MAD began 18 scans and 40 guesses with the bonds half made, and refined the lowest, which it also tried at 24 other places. Another learned potential climbed from 32 copies of the lowest tops. DFT tried 2 of the lowest paths, and a lower one may exist. Moves between sites and conformers are taken to be faster than the step. One calculator jumped between all these structures, which is the likely cause of any warning on its trajectory's energy.", "known_errors": ["Against 15 barriers of small molecules on Ru, Rh, Ir and NiAl, derived from measurements (three are those of functionals that match molecular beams, one of them RPBE), the mean absolute error was 0.41 eV (46% of the mean size) in rev-vdW-DF2, 0.50 (55%) in r²SCAN+rVV10, 0.35 (39%) in optB88-vdW and 0.16 (18%) in RPBE. On average rev-vdW-DF2 put the 7 from the gas 0.56 eV (77%) too low, the 5 splittings on the surface 0.29 eV (31%) too low and the 3 recombinations 0.28 eV (22%) too high. In rev-vdW-DF2, 29 differences between them of over 0.2 eV (0.87 on average) were 58% off, and 86% had the right sign. So rev-vdW-DF2 missed our pass mark (0.2 eV and 25%, with differences under 50% off and 85% right in sign). RPBE met it. Trends between faces are barely tested. No measured case had a halogen, a precursor or a large ligand, or was on Mo or a silicide.", "A random 162 steps were searched again on PET-MAD alone, about three times as hard and from another seed. In rev-vdW-DF2 its top was over 0.1 eV lower (about 14% of a typical barrier) in 24, and that much higher in 11. Only 10 of the lower ones were converged saddles that lead to the products, and those were at most 0.5 eV lower.", "As a test of the program alone, VASP made r²SCAN+rVV10 single points on the same structures for 1099 steps of smaller fragments without spin. Its barriers differed from our DFT code's by a mean 0.004 eV (0.6% of their mean size), and by at most 0.03."], "outcome": "The top is a saddle that was converged on DFT's forces, with a negative curvature along its mode. DFT relaxations from its two sides gave the structures before and after it. Those could stop at 0.05 eV/Å, so either may be a shelf and no true minimum.", "top_above_the_reactants_eV": {"rev-vdW-DF2": 1.66, "r²SCAN+rVV10": 1.73, "optB88-vdW": 1.7, "RPBE": 1.76, "range": "0.10 eV, 6% of their mean size (0.07 eV without RPBE)"}, "reaction_energy_eV": {"rev-vdW-DF2": -0.16, "r²SCAN+rVV10": -0.16, "optB88-vdW": -0.23, "RPBE": -0.08, "range": "0.15 eV, 95% of their mean size (0.07 eV without RPBE)", "signs": "agree"}, "rates": {"about": "By transition-state theory, at kT/h over the highest in free energy of the top and the two sides, with no tunnelling, diffusion or count of equivalent paths. Where two fragments meet, a constant is per site, and is to be multiplied by both coverages. The adsorbate's atoms vibrate harmonically on a rigid slab, with imaginary modes and those under 50 cm⁻¹ raised to that, which understates the entropy of what is loosely bound.", "°C": [200, 300, 400], "forward": {"rev-vdW-DF2_zero_point_change_to_the_top_eV": -0.22, "rev-vdW-DF2_prefactor_over_the_top_at_300_°C_per_s": "3.5e+12", "log10_rate_constant_per_s": {"rev-vdW-DF2": [-2.8, -0.1, 1.9], "r²SCAN+rVV10": [-3.6, -0.8, 1.3], "optB88-vdW": [-3.3, -0.5, 1.5], "RPBE": [-3.9, -1.0, 1.1], "range": [1.1, 0.9, 0.8], "range_without_RPBE": [0.8, 0.7, 0.6]}}, "backward": {"rev-vdW-DF2_zero_point_change_to_the_top_eV": -0.05, "rev-vdW-DF2_prefactor_over_the_top_at_300_°C_per_s": "6.5e+12", "log10_rate_constant_per_s": {"rev-vdW-DF2": [-6.0, -2.7, -0.3], "r²SCAN+rVV10": [-6.9, -3.4, -1.0], "optB88-vdW": [-7.2, -3.7, -1.2], "RPBE": [-6.3, -2.9, -0.6], "range": [1.2, 1.0, 0.9], "range_without_RPBE": [1.2, 1.0, 0.9]}}}, "in_rev-vdW-DF2": {"apart": {"CH3N(CH2)CH2CH2N*": "C to 1 Al; N to 1 Al; N to 4 Al", "CH2N(CH2)CH2CH2N*": "C to 1 Al (×2); N to 1 Al; N to 4 Al", "H*": "H to 1 Al"}, "along_the_path": {"before": {"eV_against_the_top_on_the_structures_mesh": -1.37, "parting_C5–H6_Å": 1.1, "bonded": "C to 1 Al; N to 1 Al; N to 4 Al"}, "top": {"eV_against_the_top_on_the_structures_mesh": 0.0, "parting_C5–H6_Å": 1.56, "bonded": "C to 1 Al (×2); N to 1 Al; H to 2 Al; N to 4 Al"}, "after": {"eV_against_the_top_on_the_structures_mesh": -1.32, "parting_C5–H6_Å": 3.09, "bonded": "C to 1 Al (×2); N to 1 Al; H to 2 Al; N to 4 Al"}}, "at_the_top": {"bonds_to_the_slab_Å": {"C1–Al(s)": [2.1], "N4–Al(s)": [2.04], "C5–Al(s)": [2.3], "H6–Al(s)": [1.83, 1.97], "N15–Al(s)": [2.02, 2.1, 2.14, 2.14]}, "own_bonds_Å": {"C1–N4": 1.52, "N4–C5": 1.49, "N4–C9": 1.5, "C9–C12": 1.53, "C12–N15": 1.5}, "bader_charge_e": -3.41, "bader_charges_e": {"C1": -0.33, "N4": -1.11, "C5": -0.09, "C9": 0.28, "C12": 0.29, "N15": -1.99}, "work_function_eV": {"clean": 3.87, "with_it": 3.21}, "largest_move_of_a_slab_atom_Å": 0.37, "wavenumbers_cm-1": "1383i 133 155 185 204 261 292 307 323 376 454 474 547 579 611 652 695 756 850 892 934 984 1011 1046 1058 1119 1141 1220 1228 1235 1264 1319 1341 1391 1408 1424 1438 2865 2888 2906 2918 2928 2951 2966 2973", "structure_Å": "C1 0.00 0.00 2.11; H2 0.31 0.68 2.92; H3 0.21 -1.03 2.43; N4 -1.51 0.12 1.94; C5 -1.96 1.53 2.11; H6 -0.95 2.40 1.31; H7 -3.06 1.55 2.21; H8 -1.53 1.96 3.03; C9 -2.31 -0.78 2.84; H10 -3.33 -0.35 2.89; H11 -1.89 -0.76 3.86; C12 -2.43 -2.20 2.31; H13 -1.48 -2.75 2.49; H14 -3.20 -2.72 2.90; N15 -2.75 -2.23 0.84; Al(s) 0.95 0.28 0.25; Al(s) -1.80 -0.50 0.02; Al(s) -2.27 2.45 0.03; Al(s) 0.39 2.93 -0.03; Al(s) -4.41 -1.18 -0.01; Al(s) -1.12 -3.13 -0.13; Al(s) -3.72 -3.77 -0.02"}}, "run_times": ["a search for a fragment's poses with the learned potential PET-MAD (105 atoms): 876 s on 16 vCPUs (AMD EPYC).", "a search for a step's saddles with the learned potential PET-MAD (105 atoms): 1,425 s on 16 vCPUs (Intel Xeon).", "rev-vdW-DF2 search for a saddle and its ends in our DFT code, with the learned potential PET-MAD choosing the steps (105 atoms): 1,238 s on 16 vCPUs (Intel Xeon).", "rev-vdW-DF2 relaxation of a slab in our DFT code (90 atoms): 31 s on 16 vCPUs (AMD EPYC).", "rev-vdW-DF2 single point on a slab in our DFT code, with a search for lower electronic states, 3 runs (90 to 105 atoms): 43 to 650 s each on 16 vCPUs (AMD EPYC, Intel Xeon).", "r²SCAN+rVV10 single point on a slab in our DFT code, with a search for lower electronic states, 2 runs (90 to 105 atoms): 135 to 221 s each on 16 vCPUs (AMD EPYC, Intel Xeon).", "optB88-vdW single point on a slab in our DFT code, with a search for lower electronic states, 2 runs (90 to 105 atoms): 32 to 100 s each on 16 vCPUs (AMD EPYC, Intel Xeon).", "RPBE single point on a slab in our DFT code, with a search for lower electronic states, 2 runs (90 to 105 atoms): 42 to 50 s each on 16 vCPUs (AMD EPYC).", "searches for saddles and their ends with a learned potential, and not DFT (105 atoms): 7 s on one shared H100.", "rev-vdW-DF2 force constants of an adsorbate by finite differences in our DFT code, 3 runs (105 atoms): 401 to 791 s each on 16 vCPUs (AMD EPYC, Intel Xeon)."]}